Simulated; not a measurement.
{"formula": "ThTi2O6", "space_group": "C2/c", "property": "dielectric response", "method": {"name": "r²SCAN perturbation theory, at 0 K", "program": "dft"}, "notes": ["The indices and the reflectance, at normal incidence, hold well below the gap and above the vibrations, and the polarisability is by Clausius and Mossotti's relation. A single permittivity is a mean over directions, and the single index and the reflectance follow from the mean electronic permittivity. The principal indices are listed lowest first, and the birefringence is their spread.", "Tensors have x along a and y in the plane of a and b, and a Born tensor is that of the atom at its site's listed position, with a row for each direction of the field. An element's sites are numbered in the structure's order.", "The listed frequencies are harmonic, at Γ and transverse, with each degenerate set given once. Stability away from Γ wasn't calculated.", "The values leave out spin–orbit coupling.", "The remaining notes are on the crystal's structure and ground state.", "In a wide-gap oxide of Ti, V, Nb, Ta, Mo or W, the gap in r²SCAN is typically 0 to 15% below the measured edge of absorption, by our tests."], "caution": "Some of these results are doubtful; see the notes after them.", "structure": {"cell": {"a": 10.824, "b": 8.594, "c": 5.199, "beta": 115.1}, "sites": [["Th", "4e", 0, 0.1904, 0.25], ["Ti", "8f", 0.2308, 0.4182, 0.9409], ["O", "8f", 0.1369, 0.0413, 0.6524], ["O", "8f", 0.1406, 0.2577, 0.0317], ["O", "8f", 0.1395, 0.411, 0.5326]], "relaxed_in": "r²SCAN", "starting_structure": "a measured one from the Crystallography Open Database"}, "values": {"static_permittivity": 34.1, "electronic_permittivity": 5.24, "ionic_permittivity": 28.9, "refractive_index": 2.29, "principal_refractive_indices": [2.155, 2.336, 2.374], "birefringence": 0.219, "reflectance_below_the_gap": 0.154, "electronic_polarisability_Å3_per_formula_unit": 15.3, "static_permittivity_tensor": [[27.5, 0, -5.0], [0, 40.7, 0], [-5.0, 0, 34.1]], "electronic_permittivity_tensor": [[4.95, 0, -0.46], [0, 5.46, 0], [-0.46, 0, 5.33]], "born_charges_e": [{"site": "Th", "mean": 6.28, "tensor": [[7.0, 0, -0.02], [0, 5.94, 0], [-0.08, 0, 5.9]]}, {"site": "Ti", "mean": 5.21, "tensor": [[4.22, 0.26, -1.0], [0.14, 5.83, -0.22], [-0.94, 0.43, 5.57]]}, {"site": "O1", "mean": -2.78, "tensor": [[-2.41, 0.52, -0.16], [0.54, -2.48, 0.2], [-0.09, 0.17, -3.46]]}, {"site": "O2", "mean": -2.8, "tensor": [[-3.47, -0.73, 0.96], [-0.61, -3.46, 0.64], [0.95, 0.31, -1.47]]}, {"site": "O3", "mean": -2.76, "tensor": [[-1.84, -1.15, 0.22], [-1.14, -2.86, 0.12], [0.12, -0.12, -3.59]]}], "infrared_active_frequencies_cm-1": [121, 129, 165, 182, 233, 241, 245, 276, 282, 310, 316, 341, 359, 412, 418, 454, 460, 496, 501, 536, 545, 658, 713, 725], "permittivity_that_each_adds": [4.54, 4.35, 3.11, 0.44, 1.89, 0.11, 0.05, 5.22, 0.16, 0.85, 3.96, 0.1, 1.49, 0.19, 0.1, 0.25, 0.13, 1.18, 0.06, 0.44, 0.01, 0.03, 0.11, 0.11], "other_optical_frequencies_cm-1": [76, 91, 119, 124, 151, 187, 189, 234, 255, 271, 292, 332, 367, 385, 407, 415, 452, 454, 455, 460, 515, 524, 561, 587, 599, 687, 733], "highest_polar_longitudinal_frequency_cm-1": 815}, "measured": ["Measured on ThTi2O6 (brannerite (monoclinic), C2/m): highest zone-centre phonon 765 cm⁻¹ (ceramic, Raman spectroscopy)."], "ground_state": {"method": "r²SCAN", "program": "dft", "energy_above_hull_meV_per_atom": 2, "magnetic_order": "none"}, "notes_on_the_results": {"notes": ["The k-mesh may be coarse for the vibrations. It wasn't refined further, since a small error in their forces would change the static permittivity by under 4%.", "Of the 28.9 that the ions add to the mean permittivity, 5.22 comes from the vibration at 276 cm⁻¹ (kinetic energy 53% O and 47% Ti), 4.54 from that at 121 cm⁻¹ (40% Th, 32% O and 28% Ti) and 4.35 from that at 129 cm⁻¹ (48% O, 37% Th and 15% Ti). The polar vibrations' mean frequency, weighted by what each adds and taken over inverse squares, is 181 cm⁻¹.", "The lowest optical vibration's kinetic energy is 87% Th and 10% Ti, and the highest one's 99% O.", "The structure's symmetry forbids piezoelectricity."], "on_the_method": {"known_error": "In our tests against measurements, in r²SCAN, electronic permittivities over 5, in transition metals' compounds, were typically 16% too high (12 crystals), and static ones from 20 to 40 were 16% off (20, mostly measured at room temperature)."}}, "run_times": {"this_property": ["r²SCAN DFPT Γ-point phonons, permittivity and Born charges with their ground state (18 atoms, 45 k-points, further k-points of its own for the field's response): 24 s on 16 vCPUs (AMD EPYC)."]}}